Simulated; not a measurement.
{"formula": "ScSbSe3", "space_group": "R3m", "property": "point defect", "of": {"defect": "interstitial Sb"}, "method": {"name": "r²SCAN+rVV10 supercell at one k-point, searched from several starting structures in PBEsol, corrected for its size, and set against HSE06's band edges", "program": "VASP 6.6.1, with our DFT code for the band edges and the permittivity, and pydefect 0.10.1 for the correction"}, "notes": ["Charges from +3 to −3 were calculated, in a supercell of 50 atoms whose images lie 10.4 Å apart. There, at one mean-value k-point, away from Γ, VASP relaxed 26 defect structures with PBEsol, and then, with r²SCAN+rVV10, the best at each charge that the defect held. A relaxation stops, often at its first step in the second functional, once it is predicted to gain under 4 meV more in the first or 8 meV in the second, and that gain is counted. One that runs out of steps may have up to 50 meV left. The size correction (after Kumagai and Oba) uses a static permittivity of 12 to 53 by axis.", "Each charge's spin was chosen at a k-point that splits degenerate levels, and in PBEsol unless another came close there, so a higher one may be the true one. Only its likeliest places were calculated, so a lower one may have been missed. Only the nearest neighbours are listed, so longer bonds may be left out.", "The remaining notes are on the crystal's structure and ground state.", "Without spin–orbit coupling, a narrow gap in r²SCAN+rVV10 of a compound of Sb, Te, Hg or Tl can be too wide as well as too narrow.", "With spin–orbit coupling a gap in r²SCAN+rVV10 is usually too narrow, so it needn't be nearer the real one than the gap without."], "caution": "Some of these results are doubtful; see the notes after them.", "structure": {"cell": {"a": 3.935, "c": 28.501}, "sites": [["Sc", "3a", 0, 0, 0], ["Sb", "3a", 0, 0, 0.2031], ["Se", "3a", 0, 0, 0.38], ["Se", "3a", 0, 0, 0.6077], ["Se", "3a", 0, 0, 0.8157]], "relaxed_in": "r²SCAN+rVV10", "starting_structure": "a calculated one, made by putting other elements into a structure from the Materials Project or the Crystallography Open Database and relaxing it with the learned potential PET-OMat"}, "values": {"host_band_gap_eV": 1.24, "stable_charges": [3, -1, -2], "further_charges_may_be_stable": true, "transition_levels": [{"charges": "+3/-1", "above_valence_band_eV": 0.42, "below_conduction_band_eV": 0.82}, {"charges": "-1/-2", "above_valence_band_eV": 0.75, "below_conduction_band_eV": 0.49}], "formation_energy_with_fermi_level_at_valence_band_top_eV": {"+3": 1.27, "+2": 1.72, "+1": 2.33, "-1": 2.95, "-2": 3.7, "-3": 5.31}, "formation_energy_with_fermi_level_in_mid_gap_eV": 2.33, "growth_for_these_energies": {"favours_the_defect": "most", "chemical_potentials_from_elements_at_0_K_eV": {"Sb": 0.0}, "in_equilibrium_with": ["the phases into which the crystal would decompose, in its place", "elemental Sb"]}, "opposite_growth": {"chemical_potentials_from_elements_at_0_K_eV": {"Sb": -0.71}, "in_equilibrium_with": ["the phases into which the crystal would decompose, in its place", "solid Sb₂Se₃ from the Materials Project", "solid SbSe₂ (structure by analogy)"], "adds_to_formation_energy_eV": 0.71}, "unpaired_electrons": {"+3": 0, "-1": 0, "-2": 1}, "capture_of_a_carrier": {"charge_before": -2, "captures": "hole", "zero_phonon_line_eV": 0.75, "relaxation_energy_eV": 0.26, "mean_phonon_energy_meV": 17, "huang_rhys_factor": null, "classical_barrier_to_nonradiative_capture_eV": 0.23, "emission_peak_if_radiative_eV": 0.49, "emission_width_at_300_K_eV": 0.28}}, "ground_state": {"method": "r²SCAN+rVV10", "program": "our DFT code", "energy_above_hull_meV_per_atom": 41, "magnetic_order": "none"}, "notes_on_the_results": {"notes": ["Aligned by the mean electrostatic potential, HSE06's valence-band top lies 0.09 eV below r²SCAN+rVV10's, and its conduction-band bottom 0.05 eV above r²SCAN+rVV10's, whose gap is 1.10 eV with the supercell's settings. These values leave out spin–orbit coupling, which narrows the ground state's gap by 0.26 eV. Unless it is said below, a deep level stays put while those edges move, so its depth changes by that edge's shift.", "The level (+3/−1) is where those two charges cross, but the charge 0 may be stable between them, since not every starting structure settled in the search for a distortion that traps its hole. Whatever that state's energy, the charges +1 and −1 cross 0.31 eV above the valence-band top and 0.93 eV below the conduction-band bottom, so the acceptor level is at least that deep. The charge of +3 may not be stable at all, since the state at a charge of 0 may lie lower.", "At a charge of +3, it has 6 Se at 2.67 to 2.92 Å and 1 Sc at 3.12 Å. At a charge of −1, it has 4 Se at 2.66 to 2.94 Å and 1 Sb at 2.95 Å, and one Sb atom has moved 1.1 Å off its site. At a charge of −2, with one unpaired electron and 43% of the atoms' spin on one Sb, it has 4 Se at 2.69 to 3.28 Å and 1 Sb at 2.97 Å, and one Se atom has moved 1.1 Å away from it.", "At a charge of −3 it or the atoms near it can rearrange, but the best such structure that was found misses being stable by 0.38 eV where it comes nearest: it has 3 Sb at 2.89 to 2.95 Å, 4 Se at 2.92 to 3.23 Å and 1 Sc at 2.94 Å, and 3 Sb atoms have moved 1.2 to 1.5 Å off their sites.", "These energies put the crystal 41 meV per atom above its competing phases of other formulas, so it is taken as level with them, which narrows the chemical potentials' range or fixes them.", "At a charge of −2 the defect can capture a hole from the valence-band top, which frees 0.75 eV. The atoms then move, by 9.8 amu^½ Å in mass-weighted distance, and give 0.26 eV to phonons, so the emission peaks at 0.49 eV. Of that relaxation, 0.08 eV is the correction for the cell's size, mostly for the ions' polarisation beyond it. The motion and its forces are only those within the cell. By the forces that set off that motion, the phonons' mean energy is 17 meV, and so the Huang–Rhys factor is 15. That makes the band 0.16 eV wide at half its height in the cold, and 0.28 eV at 300 K. The two states' parabolas cross 0.23 eV up, which is the classical barrier to capture without light. Any error in HSE06's gap passes into these energies. Stiff modes rule the phonons' mean energy, and far softer ones the atoms' motion, so that Huang–Rhys factor can't be trusted. In our tests in GaN, this method's emission peaks were 0.15 to 0.9 eV too low.", "At a charge of −3 at least one starting structure didn't settle, or rearranged the whole cell, and is left out. The search stops at a charge of +3, though the defect has more electrons to lose. So a level may be missing, and the formation energy too high where the Fermi level is low. Not every starting structure settled in the search for a distortion that traps a hole at a charge of −1, so a lower state at a charge of 0 may have been missed.", "These further numbers aren't settled. A state at a charge of 0 isn't counted, since a carrier might trap itself more deeply. If it is counted, then by r²SCAN+rVV10's own states, at +3, +2, +1, 0, −1, −2 and −3, the metastable (0/−1) lies 0.29 eV above the valence-band top, and (+3/−1) lies 0.42 eV above the valence-band top. At a charge of 0 the search for a trapped hole found one that is bound by 0.35 eV, but only 16% of it lies on its leading atom. The distortion that traps the hole costs 0.28 eV, so that its light would peak at 0.61 eV.", "The remaining notes are on the crystal's structure and ground state.", "Another structure of this formula, one from Alexandria in space group P2_1/m, lies 14 meV per atom below the crystal."], "on_the_method": {"known_error": "This sort of defect wasn't checked systematically, but donors' levels deeper than 0.1 eV were 0.4 eV from measured ones on average, and anion vacancies' 0.6 eV; formation energies were 0.5 eV off for Schottky and Frenkel pairs, nearly all in halides, and a like calculation of neutral oxygen vacancies was 0.8 eV off."}}, "run_times": {"this_property": ["Our DFT code, r²SCAN single point, 2 runs (5 atoms): 6 s (100 k-points) and 7 s (392 k-points) on 4 vCPUs (AMD EPYC).", "Our DFT code, r²SCAN single point with band energies, 4 runs (5 atoms, 100 k-points): from 7 s (bands at 60 k-points) to 9 s (bands at 19 k-points) on 4 vCPUs (AMD EPYC), summing to 31 s.", "Our DFT code, HSE06 single point with band energies (5 atoms, 121 k-points, bands at 3 k-points): 56 s on 16 vCPUs (AMD EPYC).", "Our DFT code, r²SCAN single point with band energies (5 atoms, 169 k-points, bands at 4 k-points): 7 s on 4 vCPUs (AMD EPYC).", "Our DFT code, r²SCAN DFPT Γ-point phonons, permittivity and Born charges with their ground state (5 atoms, 242 k-points, further k-points of its own for the field's response): 38 s on 16 vCPUs (AMD EPYC).", "pydefect, finite-size charge corrections, 35 runs: 2 to 3 s each on 4 vCPUs, summing to 84 s.", "Its runs, timed or not, include those on the perfect crystal, and any on an element, but not those behind its hull of competing phases."]}}